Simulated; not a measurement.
{"formula": "CaMg5Pd2", "space_group": "Immm", "property": "orbital make-up of the electronic states", "method": {"name": "r²SCAN, with Löwdin's projections of the states", "program": "our DFT code", "known_error": "In our tests on 61 crystals, our DFT code and VASP agreed within 0.05 eV on a centre and 1 point on a share nine times in ten, but another choice of orbitals often changes a share by 10 to 60% of itself, and typically moves a centre by 0.1 eV, or by 0.3 for an early metal's d and 0.7 for a metal's p."}, "notes": ["Our DFT code projects the states on free atoms' orbitals, made orthogonal by Löwdin's method, and our own script averages over energy, so counts and shares are approximate.", "A shell's centre is the mean energy of the middle 80% of its filled states, over all its element's atoms, and its marks are the means around their 10% and 90% points. Its count includes its share of the bonds, so a formally empty shell has one too.", "Energies are from the Fermi level, and states are counted down to −12 eV. A shell may have gaps between its marks, so its centre is a mean and needn't be a level. Weight in a distant band can pull a mark far out, and the centre too.", "Densities of states are of both spins, and are converged to about 5%, except beside narrow peaks and in dips. Those at the Fermi level are averaged over about 0.1 eV, so beside a steep edge they take in its tail.", "The empty d shell of Ca is projected on for the shares, and not for the counts.", "The d shell of Ca is wide enough to take in part of the neighbours' states, so its weight at the Fermi level can be too high."], "caution": "Some of these results are doubtful; see the notes after them.", "structure": {"cell": {"a": 4.265, "b": 8.214, "c": 10.001}, "sites": [["Ca", "2a", 0, 0, 0], ["Mg", "2d", 0.5, 0, 0.5], ["Mg", "8l", 0, 0.1837, 0.3355], ["Pd", "4j", 0.5, 0, 0.2385]], "relaxed_in": "r²SCAN", "starting_structure": "a calculated one from the Alexandria database"}, "values": {"filled_shells": {"Pd 4d": {"electrons_per_atom": 9.7, "centre_eV": -3.25, "lower_mark_eV": -3.8, "upper_mark_eV": -2.6}}, "states_at_the_fermi_level_per_eV_per_atom": 0.5, "mean_states_per_eV_per_atom_in_ranges_from_the_fermi_level": {"−1.5 to 0 eV": 0.37, "−0.3 to 0 eV": 0.43, "0 to 0.3 eV": 0.44, "0 to 1.5 eV": 0.45}, "shares_at_the_fermi_level_percent": {"Ca 3d": 16, "Pd 4d": 6, "the rest": 77}, "states_at_the_fermi_level_per_eV_per_atom_of_its_element": {"Ca 3d": 0.65, "Pd 4d": 0.12}}, "ground_state": {"method": "r²SCAN", "program": "our DFT code", "energy_above_hull_meV_per_atom": 40, "magnetic_order": "none"}, "notes_on_the_results": {"notes": ["Within 1.5 eV of the Fermi level the density of states, per eV and atom and averaged over about 0.1 eV, is highest (0.50) at the Fermi level. Within 1.5 eV of the Fermi level it is lowest (0.30) at −1.10 eV.", "The rest of the states lies in shells that aren't named, such as most elements' outer s, or in no orbital, as between the atoms. At the Fermi level it is so large that the named shells are a poor description. Most metals' empty p shells aren't projected on, so their neighbours' counts and shares take in part of that weight."]}, "run_times": {"this_property": ["Our DFT code, r²SCAN single point with density of states, 2 runs (8 atoms, 9×9×9 k-mesh, 17×17×17 k-mesh for the density of states): 25 to 34 s each on 16 vCPUs (AMD EPYC).", "Of these, the runs added for the analysis of the shells (methods run: r²SCAN) used 9.1 vCPU-minutes.", "Of these, the runs added for the analysis of the Fermi level (methods run: r²SCAN) used 6.7 vCPU-minutes.", "A calculation may also rest on runs that weren't added for it."]}}